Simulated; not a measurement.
{"formula": "Cu3WSe4", "space_group": "P-43m", "property": "magnetic ground state among collinear orders", "method": {"name": "r²SCAN", "program": "dft", "known_error": "On metals with no moment on V to Ni or in an f shell in our tests, it told rightly whether a magnet has a net moment or is an antiferromagnet in 4 of 7, gave moments to 7 of 18 that have no magnetic order, and made weak magnets' moments several times too large. Its competing phases and elements may have used any of our builds. Put on one zero, their energies agreed within 0.13 meV per atom in nine of ten, but about one magnetic run in fifty ended in another state."}, "notes": ["The moments are spins alone, and a site's is that within a sphere whose radius is about 0.4 of its atom's shortest bond.", "The values with spin–orbit coupling rest on a further run, with no atom moved and the spins started along c. All the others leave it out.", "The polarisation is averaged over about 0.1 eV.", "The magnetic orders were compared without spin–orbit coupling, which is strong on W, and can change which is lowest.", "r²SCAN can give a metal moments that are too large, or that the real one lacks, and can choose the wrong order."], "caution": "Some of these results are doubtful; see the notes after them.", "structure": {"cell": {"a": 5.631}, "sites": [["Cu", "3c", 0, 0.5, 0.5], ["W", "1b", 0.5, 0.5, 0.5], ["Se", "4e", 0.2514, 0.2514, 0.2514]], "relaxed_in": "r²SCAN", "starting_structure": "a calculated one from the Alexandria database"}, "values": {"magnetic_order": "ferromagnetic", "kind_of_order_is_decided_in_this_method": false, "net_moment_μB_per_formula_unit": 1.0, "magnetisation_T": 0.065, "site_moments_μB": {"Cu": 0.04, "W": 0.5}, "spin_polarisation_at_fermi_level_percent": 98, "whole_band_gap_of_the_insulating_spin_eV": 1.54, "with_spin_orbit": {"sizes_of_spin_moments_μB": {"W": 0.46}, "net_spin_moment_μB_per_formula_unit": 0.92}, "without_it_on_the_same_k_points": {"sizes_of_spin_moments_μB": {"W": 0.49}, "net_spin_moment_μB_per_formula_unit": 1.0}, "list_of_orders": [{"order": "parallel spins", "energy_meV_per_magnetic_atom": 0}, {"order": "spins opposed in all of the W–W pairs at 5.63 Å", "energy_meV_per_magnetic_atom": 3.6}, {"order": "spins opposed in 1/3 of the W–W pairs at 5.63 Å", "energy_meV_per_magnetic_atom": 12.8}, {"order": "spins opposed in 2/3 of the W–W pairs at 5.63 Å", "energy_meV_per_magnetic_atom": 15.3}]}, "ground_state": {"method": "r²SCAN", "program": "dft", "energy_above_hull_meV_per_atom": 76}, "notes_on_the_results": {"notes": ["By their coarse meshes of k-points, the list's energies can be several meV off.", "The magnetic order is undecided, since the lowest states are too close to rank with confidence. One of them has opposed spins and no net moment, and the values are for another.", "This is the lowest state found from nine collinear starts. The list's distances and energies, per W, are from rougher runs with fewer k-points, on the structure relaxed from parallel spins. With the full k-points, and relaxed only where that promised a gain, the best other state lies 4.0 meV per W higher. The list leaves out the state without moments, which lies at +55.", "It is a half-metal, with its gap in the minority spin."]}}